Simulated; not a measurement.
{"formula": "Al4B6O15", "space_group": "R3", "property": "band gap's change with temperature", "method": {"name": "the non-adiabatic theory of Allen, Heine and Cardona, with r²SCAN's electrons and harmonic phonons from displaced atoms in a supercell, and a learned potential's thermal expansion", "program": "VASP 6.6.1, with our DFT code for the Born charges, the electronic permittivity and the expansion's effect on the gap; UPET 0.3.1 for the learned potentials; phonopy 4.13.0 to test the phonons; and our own scripts for the force constants, the longest polar waves, Fröhlich's estimate and the expansion", "known_error": "In our tests on tetrahedral group IV, III–V and II–VI semiconductors, 12 slopes near 300 K were typically 12% off measurement, mostly too gentle, and 15 zero-point shifts 40% off (most against the values in Miglio et al., arXiv:2011.12765), mostly too large in size, but other crystals may err far more: in LiH the method missed nearly all of the gap's measured fall from 0 to 300 K."}, "notes": ["Each shift, and each change of the cell, is from the static crystal, whose atoms are at rest. A band edge's shift is positive upward in energy. The edges' wave vectors are the ground state's, and a real or warm crystal may order its valleys otherwise. Excitons, spin–orbit coupling and the phonons' anharmonicity are left out.", "The thermal expansion is by the quasi-harmonic approximation to first order, in the learned potential PET-OMAD, on a structure that the potential relaxed and DFT didn't. Its strains are put on the cell that is given, and DFT gives their effect on the gap.", "Such potentials' expansions are typically 10 to 20% off measurement, and sometimes far more, and they often err on which axis expands more.", "The phonons were calculated in one supercell, of 100 atoms and with one wave vector for its electrons, and interpolated to a mesh of 12×12×12, with a correction for longer polar waves.", "A broadening of the levels by 20 meV leaves the polar phonons' part of the slope unsure by about 20%, and usually too steep.", "The interpolation has the atoms' dipoles but not their quadrupoles, which overstates the piezoelectric coupling to sound, and can steepen the gap's fall by a few hundredths of a meV/K.", "Fröhlich's binding, αħω, is what the field of the polar phonons alone would give a carrier at its band edge, and is only for comparison. Its mass is the square of the mean of √m over directions and over the edge's bands, a polar phonon's energy from the edge.", "A band edge's k is in the reciprocal vectors of the cell that is given.", "The gap at 300 K is the ground state's gap plus the shift, so it has that gap's error.", "The remaining notes are on the crystal's structure and ground state.", "The gap in r²SCAN is typically 20 to 30% too narrow, by our tests."], "values": {"slope_at_300_K_meV_per_K": -0.64, "zero_point_shift_meV": -985, "shift_at_300_K_meV": -1071, "change_from_0_to_300_K_meV": -86, "band_gap_at_300_K_in_r²SCAN_eV": 5.52, "by_vibrations_at_a_fixed_lattice": {"slope_at_300_K_meV_per_K": -0.61, "zero_point_shift_meV": -957, "shift_at_300_K_meV": -1039}, "by_thermal_expansion": {"slope_at_300_K_meV_per_K": -0.04, "zero_point_shift_meV": -28, "shift_at_300_K_meV": -31}, "valence_edge_at_a_fixed_lattice": {"at": "a point near the zone-boundary point k = (1, 0, 0)", "slope_at_300_K_meV_per_K": 0.31, "zero_point_shift_meV": 590, "shift_at_300_K_meV": 637}, "conduction_edge_at_a_fixed_lattice": {"at": "Γ", "slope_at_300_K_meV_per_K": -0.29, "zero_point_shift_meV": -366, "shift_at_300_K_meV": -402}, "frohlich_coupling": {"hole": 5.4, "electron": 1.8}, "frohlich_binding_meV": {"hole": 594, "electron": 203}, "frohlich_mass_m_e": {"hole": 5.4, "electron": 0.62}, "mean_electronic_permittivity": 2.6, "mean_static_permittivity": 5.4, "mean_polar_phonon_meV": 112, "mean_phonon_meV": 79, "rms_displacement_along_one_axis_pm": {"B": {"0 K": 5.1, "300 K": 6.8}, "O": {"0 K": 5.1, "300 K": 7.2}, "Al": {"0 K": 4.2, "300 K": 6.0}}, "volume_change_in_a_learned_potential_percent": {"0 K": 0.75, "300 K": 0.82}, "axes_change_at_300_K_in_a_learned_potential_percent": {"a": 0.27, "c": 0.27}}, "structure": {"cell": {"a": 11.44, "c": 6.48}, "sites": [["Al", "3a", 0, 0, 0], ["Al", "9b", 0.0243, 0.7675, 0.0578], ["B", "9b", 0.185, 0.0422, 0.3136], ["B", "9b", 0.1968, 0.1356, 0.6579], ["O", "9b", 0.0578, 0.155, 0.1805], ["O", "9b", 0.0702, 0.6844, 0.2594], ["O", "9b", 0.1549, 0.1176, 0.8594], ["O", "9b", 0.1622, 0.0274, 0.5254], ["O", "9b", 0.1748, 0.7979, 0.8999]], "relaxed_in": "r²SCAN", "starting_structure": "a calculated one from the Materials Project"}, "ground_state": {"method": "r²SCAN", "program": "our DFT code", "energy_above_hull_meV_per_atom": 0, "band_gap_eV": 6.59, "magnetic_order": "none"}, "notes_on_the_results": {"notes": ["A second learned potential, PET-MAD, gives its own expansion, likewise of a structure that it relaxed, which moves the gap by −44 meV at 0 K and −57 meV at 300 K, with a slope of −0.084 meV/K.", "Halving that mesh moves the shifts at 0 and 300 K by 5 and 5 meV, and the slope by 0.01 meV/K.", "In VASP's runs for the vibrations, the gap between the wave vectors of the ground state's edges is 6.58 eV before any shift."]}, "run_times": {"this_property": ["Our DFT code, r²SCAN single point (25 atoms, 54 k-points): 12 s on 4 vCPUs (AMD EPYC).", "Our DFT code, r²SCAN single point, 7 runs (25 atoms, 175 k-points): 9 to 13 s each on 16 vCPUs (AMD EPYC), summing to 74 s.", "Our DFT code, r²SCAN DFPT permittivity and Born charges with their ground state (25 atoms, 54 k-points, further k-points of its own for the field's response): 9 s on 16 vCPUs (AMD EPYC).", "The learned potential PET-OMAD, relaxation, and quasi-harmonic phonons in supercells (25-atom unit cell): 5.6 min on 4 vCPUs (AMD EPYC).", "Our DFT code, r²SCAN single point with band energies, 7 runs (25 atoms, 54 k-points, bands at 28 k-points): 7 to 11 s each on 16 vCPUs (AMD EPYC), summing to 55 s.", "The learned potential PET-MAD, relaxation, and quasi-harmonic phonons in supercells (25-atom unit cell): 7.0 min on 4 vCPUs (AMD EPYC).", "Our DFT code, r²SCAN single point with band energies (25 atoms, 54 k-points, bands at 1 k-point): 11 s on 4 vCPUs (AMD EPYC)."]}}